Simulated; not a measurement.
{"formula": "K2PtPu3O12", "space_group": "P1", "property": "refractive index and optical absorption", "method": {"name": "r²SCAN by independent particles, moved to HSE06's gap, without excitons, local fields, phonons or spin–orbit coupling", "program": "dft", "known_error": "We have no test on magnets, and in our tests on 54 other crystals with direct gaps over 1.2 eV, it missed the refractive index measured below the gap by 3% on average."}, "notes": ["Spin–orbit coupling, which is left out, splits a partly filled f shell, and may change the gap and this spectrum markedly.", "The onsets share the error of HSE06's gap. We have no test on such magnets, and in our tests on four magnetic dioxides of actinides HSE06 missed the measured gap by 0.3 eV on average.", "The remaining notes are on the crystal's structure and ground state.", "A partly filled 5f shell has several states in r²SCAN, and a calculation can end in one that is up to 0.1 eV per atom above the lowest, with another gap and another ranking of the magnetic orders. An order of the 5f electrons can distort a crystal far more here than it really does: in our tests it strained a cubic one by 3.5%.", "r²SCAN puts the filled 5f levels of plutonium too high and the empty ones too low, so the real gap may be much wider than r²SCAN's, as it was by 1.5 to 2 eV in our tests of three dioxides.", "r²SCAN can choose the wrong magnetic order, or give one to a crystal that really has none."], "caution": "Some of these results are doubtful; see the notes after them.", "values": {"refractive_index_at_long_wavelengths": 2.24, "electronic_permittivity": 5.02, "refractive_index_at_589_nm": 2.52, "refractive_index_at_589_nm_by_polarisation": {"at 52° from c": 2.33, "at 58° from b": 2.39, "at 35° from a": 2.83}, "birefringence_at_long_wavelengths": 0.294, "birefringence_at_589_nm": 0.5, "abbe_number": null, "onset_of_direct_absorption_at_1_per_μm_eV": 2.26, "onset_above_band_gap_eV": 0.14, "onset_of_direct_absorption_at_10_per_μm_eV": 2.68, "direct_absorption_at_589_nm_per_μm": 0, "efficiency_of_an_ideal_solar_cell_0.5_μm_thick_by_direct_absorption_percent": 16.0}, "structure": {"cell": {"a": 7.526, "b": 7.536, "c": 7.541, "alpha": 63.46, "beta": 63.76, "gamma": 62.96}, "sites": [["K", "1a", 0, 0, 0], ["K", "1a", 0.2584, 0.2476, 0.3042], ["Pt", "1a", 0.7076, 0.6954, 0.4561], ["Pu", "1a", 0.2076, 0.6954, 0.4612], ["Pu", "1a", 0.7055, 0.196, 0.4599], ["Pu", "1a", 0.7064, 0.6907, 0.9567], ["O", "1a", 0.0121, 0.6388, 0.3874], ["O", "1a", 0.0515, 0.6355, 0.7442], ["O", "1a", 0.359, 0.7588, 0.1738], ["O", "1a", 0.4026, 0.7622, 0.5202], ["O", "1a", 0.4149, 0.3504, 0.5174], ["O", "1a", 0.646, 0.0012, 0.3913], ["O", "1a", 0.6519, 0.9783, 0.798], ["O", "1a", 0.6555, 0.6296, 0.7559], ["O", "1a", 0.7617, 0.7562, 0.1554], ["O", "1a", 0.7657, 0.3999, 0.1159], ["O", "1a", 0.7771, 0.3923, 0.5107], ["O", "1a", 0.9985, 0.0414, 0.3874]], "relaxed_in": "r²SCAN", "starting_structure": "a calculated one from the Alexandria database"}, "ground_state": {"method": "r²SCAN", "program": "dft", "energy_above_hull_meV_per_atom": 100, "magnetic_order": "ferrimagnetic", "kind_of_order_is_decided_in_this_method": false}, "notes_on_the_results": {"notes": ["Every transition is moved up by 1.26 eV, which makes the least direct gap 2.12 eV, as in HSE06. That is also its band gap.", "The transition across r²SCAN's least direct gap, at Γ, is forbidden or nearly so: its Kane energy 2|p|²/m is under 0.01 eV. The first transition at that point whose mean Kane energy is 1 eV or more lies 2.02 eV higher.", "Some polarisation reaches 1 per μm at 2.22 eV, and at 2.53 eV all of them do, a spread of 0.30 eV. The first polarisation lies at 8° from a and the last at 48° from c, 81° apart.", "Up to 9 eV, the mean ε₂, smoothed by 0.1 eV, has peaks of 4.9 at 2.9 eV, 3.6 at 3.9 eV, 4.1 at 5.7 eV and 4.1 at 7.1 eV.", "The mean index rises by 0.4097 from 656 to 486 nm, for an Abbe number of 3.7, which doesn't count, since the crystal absorbs at or near those wavelengths.", "Sunlight (AM1.5G) offers 12.1 mA/cm² above the band gap of 2.12 eV, of which a film 500 nm thick on a mirror, with no reflection at its front, absorbs 9.6. With only the radiative loss of a perfect absorber with that gap, a film's efficiency would be 16.0%. That is as uncertain as the absorption near the edge.", "The shift exceeds the gap that it corrects, so the strength of the absorption near the edge is uncertain. Where that absorption is strong, the index is uncertain too, even at long wavelengths. In a magnet one shift for all transitions is crude, and those within an ion's own shell, which colour many such crystals, are missing. With Pu, spin–orbit coupling could lower the edge by anything from almost nothing to about 1.2 eV, and no value from this spectrum is corrected for that. If p, d or f levels of Pt and Pu form a band edge, spin–orbit coupling mixes them, which can brighten a weak or forbidden transition, though not one that parity forbids, and can shrink the spread between polarisations. r²SCAN misplaces the f levels of Pu, so the transitions from or to them are unreliable.", "The remaining notes are on the crystal's structure and ground state.", "The crystal's relaxation began in space group R-3m with 18 atoms in the primitive cell, and didn't keep that symmetry.", "The ground state's moments on plutonium are the spins alone, without the orbital moments that spin–orbit coupling brings. The real moments on plutonium, and their order, may be quite different, or they may vanish.", "The magnetic order is undecided, since the order that was lowest in rougher runs has no final run on this structure.", "The pattern of the opposed spins is in doubt, since the order that was lowest in rougher runs seems to lack a change of structure by which the ground state gained.", "Against the structure on which the magnetic orders were first compared, the lowest one's relaxation strains the crystal by up to 2.4% and shifts atoms by up to 1.20 Å.", "Its orders lie further apart than couplings of spins could put them, mostly by their fillings of the 5f orbitals, so the order is in doubt."]}, "run_times": {"this_property": ["HSE06 single point with band energies, 2 runs (18 atoms, 3×3×3 k-mesh, bands at 8 k-points, spin-polarised): 20 to 22 min each on 16 vCPUs (Intel Xeon).", "PBEsol+U single point, 2 runs (18 atoms, 12 k-points, spin-polarised): 47 s to 1.8 min each on 4 vCPUs (Intel Xeon).", "PBEsol+U search for the lowest filling of the orbitals (18 atoms, 12 k-points, spin-polarised, light settings): 6.5 min on 4 vCPUs (Intel Xeon).", "r²SCAN single point with independent-particle optics, 2 runs (18 atoms, 5×5×5 k-mesh, spin-polarised): 7.9 min (1 k-point for the optics, 66 empty bands) and 38 min (106 empty bands, k·p interpolation between the k-points) on 16 vCPUs (Intel Xeon).", "Together these used 24 vCPU-hours."]}}